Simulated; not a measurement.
{"formula": "Ba2GdO3Br", "space_group": "P4/nmm", "property": "relaxed structure and formation energy", "method": {"name": "r²SCAN", "program": "dft", "known_error": "On oxides and halides in our tests, it missed measured formation enthalpies by 0.07 eV per atom and volumes by 1% on average. Its competing phases and elements may have used any of our builds. Put on one zero, their energies agreed within 0.13 meV per atom in nine of ten, but about one magnetic run in fifty ended in another state."}, "notes": ["A learned potential took the relaxation's first steps, and DFT finished it. No distortion of lower symmetry was looked for, except any that an order of spins or orbitals brings, so the crystal may be unstable against one.", "The hull is built from a list of measured and predicted phases of these elements, in the same method. Most of those were relaxed by a learned potential and then loosely by DFT, which in a few left the potential's cell as it was.", "A label such as Ba1 counts that element's sites, in the structure's order.", "Our list of phases has no other structure of this formula, so none was compared.", "Its gap is called direct or indirect in the zone of the magnetic cell, which is twice as large as the crystal's primitive cell and folds its bands.", "The gap in r²SCAN is typically 20 to 30% too narrow, by our tests.", "r²SCAN can choose the wrong magnetic order, or give one to a crystal that really has none."], "values": {"formation_energy_eV_per_atom": -3.104, "energy_above_hull_meV_per_atom": 5, "cohesive_energy_eV_per_atom": 5.67, "band_gap_eV": 3.54, "gap_is_direct": true, "least_direct_gap_eV": 3.54, "density_g_per_cm3": 6.1, "volume_Å3_per_atom": 21.79, "magnetic_order": "antiferromagnetic", "kind_of_order_is_decided_in_this_method": true, "net_moment_μB_per_formula_unit": 0.0, "dimensions_of_bonding": 3, "is_polar": false, "nearest_neighbours_Å": {"Gd–O": 2.18, "Ba–O": 2.47, "Gd–Br": 3.25}, "neighbours": {"Ba1": "9 O (1 at 2.47, 4 at 3.12 and 4 at 3.18 Å)", "Ba2": "4 O at 2.77 Å and 5 Br (4 at 3.40 and 1 at 3.56 Å)", "Gd": "5 O (1 at 2.18 and 4 at 2.26 Å) and 1 Br at 3.25 Å [GdO₅Br octahedron, uneven bonds, angles 81 to 99°]", "O1": "1 Gd at 2.18 Å and 5 Ba (1 at 2.47 and 4 at 3.18 Å)", "O2": "2 Gd at 2.26 Å (162° apart) and 4 Ba (2 at 2.77 and 2 at 3.12 Å)", "Br": "1 Gd at 3.25 Å and 5 Ba (4 at 3.40 and 1 at 3.56 Å)"}, "shortest_distances_of_other_pairs_Å": {"Ba–Gd": 3.65, "Ba–Ba": 3.82}, "lowest_mixture_of_other_formulas": [{"formula": "BaGd2O4", "space_group": "Pnma", "share_of_atoms": 0.5, "formation_energy_eV_per_atom": -3.479, "structure_is_from": "the Materials Project"}, {"formula": "Ba2OBr2", "space_group": "Ibam", "share_of_atoms": 0.357, "formation_energy_eV_per_atom": -2.729, "structure_is_from": "the Materials Project"}, {"formula": "BaO", "space_group": "Fm-3m", "share_of_atoms": 0.143, "formation_energy_eV_per_atom": -2.759, "structure_is_from": "the Materials Project"}], "energy_above_that_mixture_meV_per_atom": 5}, "structure": {"origin_choice": 2, "cell": {"a": 4.468, "c": 15.28}, "sites": [["Ba", "2c", 0.25, 0.25, 0.0924], ["Ba", "2c", 0.25, 0.25, 0.3426], ["Gd", "2c", 0.25, 0.25, 0.7883], ["O", "2c", 0.25, 0.25, 0.9307], ["O", "4f", 0.75, 0.25, 0.2348], ["Br", "2c", 0.25, 0.25, 0.5758]], "relaxed_in": "r²SCAN", "before_relaxation": {"source": "a guess, made by putting other elements into another crystal's structure, and relaxing or resizing it with learned potentials", "space_group": "P4/nmm", "origin_choice": 2, "cell": {"a": 4.446, "c": 15.42}, "sites": [["Ba", "2c", 0.25, 0.25, 0.0924], ["Ba", "2c", 0.25, 0.25, 0.3415], ["Gd", "2c", 0.25, 0.25, 0.7895], ["O", "2c", 0.25, 0.25, 0.9307], ["O", "4f", 0.75, 0.25, 0.2338], ["Br", "2c", 0.25, 0.25, 0.5767]]}}, "notes_on_the_results": {"notes": ["The lowest orders that were compared lie within 1 meV per magnetic atom of each other, so in this method the crystal would order only below about 10 K, if at all, unless other pairs of spins couple more strongly.", "Through its 9 O, Ba1 shares faces with 5 Ba and 4 Gd, edges with 4 Ba, and corners with 8 Ba and 1 Gd. Through its 4 O and 5 Br, Ba2 shares faces with 5 Ba and 4 Gd, edges with 4 Ba, and corners with 8 Ba and 1 Gd. Through its 5 O and 1 Br, Gd shares faces with 8 Ba, and corners with 2 Ba and 4 Gd (Gd–O–Gd 162°).", "The formation energy is relative to bcc Ba, ferromagnetic hcp Gd, O₂ molecules and solid Br₂.", "The relaxed crystal is itself among the listed phases, one built by analogy with a form of Ba₂InO₃Br."]}, "run_times": {"relaxation_and_ground_state": ["The learned potential PET-OMat, first guess at the structure, which DFT may not use (14 atoms): 8 s on 4 vCPUs (AMD EPYC).", "r²SCAN single point, 8 runs (spin-polarised): from 12 s (14 atoms, 32 k-points, light settings) to 33 s (14 atoms, 144 k-points) on 4 vCPUs (Intel Xeon), summing to 2.8 min.", "r²SCAN single point, 2 runs (28 atoms, spin-polarised): 14 s (16 k-points, light settings) and 56 s (72 k-points) on 16 vCPUs (Intel Xeon).", "r²SCAN relaxation (14 atoms, 32 k-points, spin-polarised, 5 steps): 44 s on 4 vCPUs (Intel Xeon).", "r²SCAN single point with band energies, 2 runs (28 atoms, 72 k-points, spin-polarised): 37 s (bands at 4 k-points) and 96 s (bands at 48 k-points) on 16 vCPUs (Intel Xeon).", "Together these used 69 vCPU-minutes."]}}